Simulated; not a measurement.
{"formula": "ThCu2Si2", "space_group": "I4/mmm", "property": "phonon-limited electrical resistivity", "method": {"name": "Harmonic phonons and their coupling to the electrons by linear response in r²SCAN, without spin–orbit coupling, and then the Boltzmann equation, whose result our own script scales to the converged plasma energy", "program": "dft", "known_error": "In our tests it gave 0.35 to 1.6 times the measured resistivities of 37 compounds, and typically 0.85 times."}, "notes": ["The mesh of phonons stands for a supercell 12 Å wide. The electrons' smearing of 0.4 eV, with which the phonons were calculated, can hide a weak charge-density wave. For the sums over the Fermi surface, the phonons and their coupling were interpolated onto a much denser mesh.", "The resistivity that is given without an axis is the inverse of the conductivity's mean over directions, the mean free path is a mean too, and the plasma energy a root mean square.", "Spin–orbit coupling is left out, which may matter with Th.", "In our tests on 20 superconductors, λ in r²SCAN was typically 1.5 times the value inferred from experiment."], "caution": "Some of these results are doubtful; see the notes after them.", "values": {"resistivity_300K_microohm_cm": 25, "resistivity_by_axis_300K_microohm_cm": {"a": 22, "c": 33}, "resistivity_rise_300K_percent_per_K": 0.37, "resistivity_77K_microohm_cm": 4.1, "resistivity_of_8nm_wire_along_best_of_three_axes_300K_microohm_cm": 46, "current_weighted_mean_free_path_300K_nm": 9.7, "drude_lifetime_300K_fs": 14, "electronic_thermal_conductivity_by_wiedemann_franz_300K_W_per_m_K": 29, "plasma_energy_eV": 3.7, "plasma_energy_by_axis_eV": {"a": 4.0, "c": 3.1}, "root_mean_square_fermi_speed_1e6_m_per_s": 0.57, "states_of_both_spins_at_fermi_level_per_eV_per_atom": 0.27, "electron_phonon_coupling_lambda": 0.3, "transport_electron_phonon_coupling": 0.31, "phonon_energy_below_which_half_of_the_transport_coupling_lies_meV": 13, "phonon_energy_below_which_half_of_the_resistivity_at_77K_lies_meV": 12}, "structure": {"cell": {"a": 4.118, "c": 9.747}, "sites": [["Th", "2a", 0, 0, 0], ["Cu", "4d", 0, 0.5, 0.25], ["Si", "4e", 0, 0, 0.3773]], "relaxed_in": "r²SCAN", "starting_structure": "a calculated one from the Materials Project"}, "ground_state": {"method": "r²SCAN", "program": "dft", "energy_above_hull_meV_per_atom": 0, "magnetic_order": "none"}, "notes_on_the_results": {"notes": ["In μΩ cm, the resistivity is 1207 times the transport coupling, λ_tr, over the square of the plasma energy in eV, times 0.94 for how fully 300 K excites the phonons, and times 0.96 for the rest: the current favours the states that scatter least, and the bands change within kT of the Fermi level. The rise with temperature and the value at 77 K are by Ziman's formula, which at 77 K lay 10 to 80% above the full Boltzmann equation in our tests.", "The wire is a square one along a, the best of three directions at right angles, whose walls scatter every electron diffusely. Wires in other directions may differ: in our two tests on cubic metals, they gave up to 7% more in NiAl, and about twice as much in ReO₃.", "The mean free path isn't scaled to the converged plasma energy, and its convergence with the mesh for the Fermi surface wasn't checked. With an eighth of the points on the mesh for the Fermi surface, the resistivity comes out 2% lower, and changes by up to 2% along single directions, and the wire's differs by 1%. The full mesh's density of states is within 3% of the converged one. The phonons' own mesh wasn't refined. At q = (0.5, 0, 0.5) in the reciprocal axes of the cell that is given, where a distortion would double the primitive cell, the phonons are merely interpolated, so an instability there could be missed.", "The remaining notes are on the crystal's structure and ground state.", "Learned potentials relaxed some other structures of this formula and put them higher, and DFT didn't calculate them, so one may still be lower."]}, "run_times": {"this_property": ["r²SCAN single point, 2 runs (5 atoms): 6 s (128 k-points) and 10 s (1,125 k-points) on 4 vCPUs (Intel Xeon).", "r²SCAN relaxation (5 atoms, 512 k-points, 2 steps): 9 s on 4 vCPUs (Intel Xeon).", "r²SCAN DFPT electron–phonon coupling with its ground state, Boltzmann resistivity and Eliashberg equations (5 atoms, 432 k-points, 16-point q-mesh, 16,000-point fine k- and q-mesh): 97 min on 16 vCPUs (Intel Xeon).", "Together these used 26 vCPU-hours."]}}